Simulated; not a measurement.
{"material": "amorphous SiO₂/largely crystalline HfO₂ with an oxide layer of 75% Al and 25% Ti", "family": "dipole layers between amorphous silica and largely crystalline hafnia", "design": {"dopant": "Al", "codopant": "Ti", "share": 25}, "added_cations_1e14_per_cm2": {"Al": 5.44, "Ti": 1.81}, "method": "Learned potentials made this structure. NEP89 quenched the two films, and PET-MAD relaxed them, and then, with every mass set to 25 u, melted the middle of the stack at 5000 K, held it at 3200 K for 4.5 ps, cooled it to 1400 K in 9 ps and then to 100 K, and relaxed it. r²SCAN at 500 eV (PAW, Γ point, dipole correction) then relaxed it for up to 12 steps, towards 0.12 eV/Å. Atoms tagged 0 stayed where the potentials put them, and those tagged 2 moved as one body. The undoped stacks' and crystalline oxides' values were calculated beforehand in the DFT code, with the same PAW files. A threshold shift is the vacuum step of a blank, which is the same stack with a layer of HfO₂, less this stack's.", "check_against_measurements": "This method missed its check: for six elements, differences between mean shifts were 0.32 V off, where 0.25 was allowed and predicting no change gives 0.44. That supports a large change's direction, and not its size. The other quantities are unchecked. Measured with Al alone, in other stacks: +40 mV for each 10¹⁴/cm² (Suarez-Segovia et al., IEEE Electron Device Letters), and +0.12 V for 0.56 nm of its oxide (Zheng et al., IEEE Transactions on Electron Devices, 2022). Measured with Ti alone, in other stacks: about +0.25 V for 1 nm of its oxide (Maeng et al., Applied Physics Letters 96, 082905, 2010).", "limits": "There is no silicon channel, gate metal or fixed charge, and the layer was put at the interface by hand. The potentials have no explicit long-range electrostatics. PET-MAD's energies favour large dipoles more than r²SCAN's do, so it probably exaggerates differences between layers. The slab's free faces can set its gap. The melt's height is fixed by an assumed volume for each oxide, which the added thickness mostly repeats.", "note": "This is one small glass. Its step scatters from glass to glass by 0.6 to 1.2 V, depending on the layer, so only the mean of many is a prediction. A state's shares are as the DFT code divides it among the atoms, and another division would give other shares.", "zero_of_the_shifts": "The blank only adds HfO₂ to HfO₂, which should shift nothing, yet its vacuum step lies 0.26 ± 0.05 V from that of the stack with no layer, for an unknown cause. So the zero of these shifts is unsure by about that much, and those from the blank were mostly more negative than the measured ones.", "threshold_shift_of_all_cells_V": {"mean": 0.167, "standard_error": 0.069, "cells": 128, "mean_from_the_stack_with_no_layer": 0.431}, "r2SCAN": {"vacuum_step_hafnia_less_silica_eV": -1.153, "slab_gap_eV": 3.761, "highest_filled_state_shares": {"O": 0.95, "Si": 0.0, "Hf": 0.02, "Al": 0.01, "Ti": 0.01}, "lowest_empty_state_shares": {"O": 0.27, "Si": 0.0, "Hf": 0.1, "Al": 0.0, "Ti": 0.63}, "threshold_shift_V": 0.177, "largest_force_left_eV_per_angstrom": 0.103, "dopants": {"Al": {"effective_coordination_number": 4.13, "oxygen_bond_angstrom": 1.798, "share_of_its_oxygens_on_Si": 0.57, "share_of_its_oxygens_on_Hf": 0.43}, "Ti": {"effective_coordination_number": 4.86, "oxygen_bond_angstrom": 1.922, "share_of_its_oxygens_on_Si": 0.0, "share_of_its_oxygens_on_Hf": 0.91}}, "Si_O_Si_bridges": 40, "oxygens_on_one_Si": 16, "O_O_bonds": 0}, "structure_from_the_learned_potentials": {"cell_angstrom": [10.5, 10.5, 29.0], "elements": "O O O O O O Si O Si Si Si O O O O O Si Si Si O O O O O O Si Si Si O O O Si O O O O Si O O O O Si O O O O Si Si O O Si Si O O Si O O O O O Si Si Si Si O O O Si O O O Si O O Hf O O Hf O Hf O O O Hf O Hf O O O O Hf O Hf Hf Hf Hf O O O O O O Hf O O O Hf O Hf O O O O Hf O O Hf Hf O O O Hf O O Hf O Hf O O O Hf Hf O O O Hf Hf O O O O Hf O O O Al Ti O O O Al O Ti Al O O O Al Al O O Al O O O", "tags": "101110011011010001010010011000100001011110010000100011110011111001010101211122122221221112212111211211222111121122221212211221122111221221112221111111111111111111111", "positions_angstrom": [[7.67, 0.296, 10.301], [5.072, 6.774, 6.657], [5.168, 6.746, 10.267], [8.056, 2.81, 9.741], [8.392, 8.352, 14.203], [7.881, 7.636, 6.319], [1.552, 8.604, 6.662], [7.375, 7.716, 11.241], [4.278, 5.421, 9.97], [4.148, 9.952, 6.494], [6.092, 3.572, 14.651], [3.037, 5.624, 11.01], [2.979, 3.093, 6.564], [4.026, 9.978, 12.804], [3.766, 5.393, 8.386], [9.77, 1.144, 8.751], [4.413, 2.364, 6.795], [2.63, 0.495, 15.877], [8.202, 1.289, 9.155], [5.088, 4.12, 10.509], [1.189, 4.68, 8.146], [5.832, 3.13, 6.487], [1.756, 0.366, 12.056], [2.469, 7.542, 7.526], [9.342, 5.638, 5.598], [1.815, 6.612, 11.329], [3.319, 0.762, 12.037], [9.357, 4.074, 6.045], [6.7, 7.83, 8.511], [0.802, 9.751, 7.525], [0.959, 6.746, 9.995], [0.252, 5.694, 9.007], [4.373, 0.968, 5.947], [9.897, 6.681, 8.006], [2.63, 5.498, 6.063], [7.432, 5.604, 9.465], [3.447, 0.871, 8.948], [6.204, 2.001, 11.656], [0.619, 9.739, 10.049], [8.689, 1.347, 12.587], [7.56, 4.331, 11.62], [7.42, 2.819, 6.767], [1.883, 1.278, 8.765], [3.045, 7.115, 13.921], [0.444, 3.66, 5.957], [4.423, 2.023, 8.384], [1.805, 4.212, 6.689], [0.62, 0.262, 8.765], [2.374, 8.218, 11.562], [3.784, 10.035, 8.087], [9.432, 7.019, 6.466], [6.34, 7.835, 6.933], [7.514, 7.404, 16.58], [9.824, 4.774, 9.977], [6.757, 7.019, 9.926], [2.157, 2.077, 15.521], [8.34, 2.939, 5.359], [7.462, 1.465, 7.7], [4.076, 0.617, 15.037], [3.809, 0.681, 10.504], [6.087, 3.62, 11.72], [8.264, 4.369, 10.14], [1.676, 6.315, 14.165], [3.541, 6.37, 7.112], [8.438, 3.956, 7.443], [0.08, 8.994, 12.63], [2.795, 9.296, 5.789], [7.37, 0.88, 11.834], [5.598, 9.187, 6.369], [3.529, 2.126, 12.822], [0.24, 7.899, 5.922], [1.123, 9.482, 11.548], [7.782, 3.067, 21.623], [3.019, 0.359, 17.437], [2.49, 6.57, 19.392], [9.828, 2.763, 14.797], [7.781, 10.068, 21.623], [3.943, 1.313, 22.12], [9.231, 6.489, 18.21], [1.278, 6.562, 23.215], [7.825, 1.315, 23.58], [10.31, 6.564, 21.821], [10.309, 3.064, 21.823], [7.776, 2.879, 19.448], [2.572, 4.813, 23.591], [1.278, 3.062, 23.216], [1.102, 6.181, 17.937], [1.58, 9.997, 15.239], [1.27, 8.681, 18.983], [7.825, 4.815, 23.578], [6.532, 3.062, 23.21], [6.407, 8.134, 19.841], [9.195, 4.813, 22.108], [1.899, 2.725, 19.465], [4.72, 4.772, 18.225], [6.91, 10.009, 19.627], [0.132, 1.313, 23.636], [3.415, 3.123, 18.173], [6.982, 2.234, 14.604], [5.385, 1.312, 23.641], [5.042, 10.108, 18.723], [8.678, 3.758, 17.85], [1.278, 10.062, 23.216], [0.131, 4.814, 23.637], [2.531, 6.566, 21.634], [8.882, 4.758, 20.048], [7.915, 5.427, 16.778], [1.056, 0.79, 19.283], [4.824, 1.565, 18.378], [10.308, 10.062, 21.824], [8.039, 9.998, 17.942], [1.15, 4.644, 19.878], [5.056, 10.063, 21.828], [6.532, 6.562, 23.209], [2.572, 1.316, 23.592], [5.385, 8.312, 23.641], [7.763, 6.804, 19.591], [9.195, 1.313, 22.108], [3.578, 8.207, 20.03], [2.53, 3.067, 21.632], [7.782, 6.566, 21.623], [10.078, 9.813, 18.741], [6.277, 1.466, 19.852], [2.573, 8.315, 23.59], [3.944, 8.312, 22.118], [0.698, 3.264, 17.838], [0.637, 3.617, 15.815], [5.385, 4.812, 23.641], [7.824, 8.314, 23.577], [6.606, 5.589, 18.457], [2.821, 9.939, 19.374], [10.317, 9.174, 14.614], [0.131, 8.311, 23.638], [5.056, 3.062, 21.828], [9.07, 8.544, 19.961], [6.532, 10.061, 23.21], [9.196, 8.312, 22.107], [10.022, 8.745, 16.829], [8.914, 1.249, 19.844], [3.537, 1.375, 19.988], [5.056, 6.562, 21.826], [3.943, 4.812, 22.119], [2.53, 10.069, 21.634], [3.906, 5.017, 19.994], [6.102, 3.109, 18.086], [7.197, 8.365, 12.873], [7.807, 9.134, 16.148], [1.837, 4.851, 14.807], [6.721, 10.18, 12.758], [4.7, 3.322, 15.466], [5.387, 10.023, 14.097], [9.926, 5.298, 16.226], [10.291, 4.83, 18.597], [8.617, 1.627, 14.329], [0.689, 7.262, 15.099], [6.821, 4.823, 15.323], [9.041, 0.124, 15.212], [3.62, 2.364, 14.53], [3.854, 8.186, 12.87], [6.301, 9.818, 15.575], [5.544, 4.032, 13.175], [0.006, 6.986, 16.815], [1.027, 6.161, 12.648], [5.507, 8.173, 13.476], [3.682, 6.341, 17.809]]}, "structure_after_r2SCAN": {"cell_angstrom": [10.5, 10.5, 29.0], "elements": "O O O O O O Si O Si Si Si O O O O O Si Si Si O O O O O O Si Si Si O O O Si O O O O Si O O O O Si O O O O Si Si O O Si Si O O Si O O O O O Si Si Si Si O O O Si O O O Si O O Hf O O Hf O Hf O O O Hf O Hf O O O O Hf O Hf Hf Hf Hf O O O O O O Hf O O O Hf O Hf O O O O Hf O O Hf Hf O O O Hf O O Hf O Hf O O O Hf Hf O O O Hf Hf O O O O Hf O O O Al Ti O O O Al O Ti Al O O O Al Al O O Al O O O", "tags": "101110011011010001010010011000100001011110010000100011110011111001010101211122122221221112212111211211222111121122221212211221122111221221112221111111111111111111111", "positions_angstrom": [[7.63, 0.254, 10.233], [5.072, 6.774, 6.657], [5.177, 6.718, 10.253], [8.079, 2.803, 9.742], [8.293, 8.26, 14.144], [7.881, 7.636, 6.319], [1.552, 8.604, 6.662], [7.389, 7.693, 11.203], [4.272, 5.412, 9.955], [4.148, 9.952, 6.494], [6.002, 3.515, 14.507], [3.045, 5.616, 11.007], [2.979, 3.093, 6.564], [3.942, 9.961, 12.796], [3.766, 5.393, 8.386], [9.77, 1.144, 8.751], [4.413, 2.364, 6.795], [2.515, 0.441, 15.702], [8.202, 1.289, 9.155], [5.065, 4.077, 10.406], [1.189, 4.68, 8.146], [5.832, 3.13, 6.487], [1.68, 0.33, 12.033], [2.469, 7.542, 7.526], [9.342, 5.638, 5.598], [1.81, 6.592, 11.309], [3.235, 0.742, 12.019], [9.357, 4.074, 6.045], [6.7, 7.83, 8.511], [0.802, 9.751, 7.525], [0.983, 6.747, 9.962], [0.252, 5.694, 9.007], [4.373, 0.968, 5.947], [9.897, 6.681, 8.006], [2.63, 5.498, 6.063], [7.433, 5.584, 9.432], [3.447, 0.871, 8.948], [6.155, 1.953, 11.55], [0.6, 9.714, 10.019], [8.618, 1.278, 12.508], [7.501, 4.305, 11.59], [7.42, 2.819, 6.767], [1.883, 1.278, 8.765], [3.009, 7.041, 13.872], [0.444, 3.66, 5.957], [4.423, 2.023, 8.384], [1.805, 4.212, 6.689], [0.62, 0.262, 8.765], [2.341, 8.203, 11.554], [3.784, 10.035, 8.087], [9.432, 7.019, 6.466], [6.34, 7.835, 6.933], [7.362, 7.267, 16.502], [9.82, 4.787, 9.99], [6.758, 6.995, 9.904], [2.03, 2.02, 15.384], [8.34, 2.939, 5.359], [7.462, 1.465, 7.7], [4.021, 0.656, 14.985], [3.773, 0.647, 10.502], [6.038, 3.567, 11.621], [8.262, 4.364, 10.136], [1.64, 6.24, 14.104], [3.541, 6.37, 7.112], [8.438, 3.956, 7.443], [-0.005, 8.917, 12.556], [2.795, 9.296, 5.789], [7.301, 0.822, 11.757], [5.598, 9.187, 6.369], [3.427, 2.122, 12.773], [0.24, 7.899, 5.922], [1.062, 9.442, 11.523], [7.604, 2.825, 21.392], [2.833, 0.202, 17.256], [2.406, 6.317, 19.174], [9.694, 2.695, 14.646], [7.603, 9.826, 21.393], [3.765, 1.071, 21.89], [9.118, 6.288, 18.046], [1.1, 6.32, 22.985], [7.647, 1.073, 23.35], [10.132, 6.322, 21.591], [10.131, 2.822, 21.593], [7.64, 2.649, 19.198], [2.394, 4.571, 23.361], [1.1, 2.82, 22.985], [0.971, 5.972, 17.78], [1.508, 9.94, 15.0], [1.075, 8.527, 18.776], [7.647, 4.572, 23.348], [6.354, 2.82, 22.979], [6.211, 7.878, 19.63], [9.017, 4.571, 21.877], [1.788, 2.514, 19.247], [4.588, 4.529, 17.923], [6.704, 9.75, 19.432], [-0.046, 1.071, 23.406], [3.3, 2.882, 17.936], [6.836, 2.135, 14.484], [5.208, 1.07, 23.411], [4.86, 9.864, 18.496], [8.571, 3.57, 17.614], [1.1, 9.82, 22.986], [-0.047, 4.572, 23.407], [2.354, 6.324, 21.404], [8.698, 4.517, 19.827], [7.828, 5.275, 16.58], [0.913, 0.628, 19.104], [4.695, 1.322, 18.148], [10.13, 9.82, 21.594], [7.884, 9.845, 17.792], [0.989, 4.408, 19.722], [4.878, 9.82, 21.598], [6.354, 6.319, 22.979], [2.395, 1.074, 23.362], [5.207, 8.069, 23.41], [7.587, 6.583, 19.37], [9.017, 1.071, 21.878], [3.405, 7.978, 19.801], [2.352, 2.825, 21.402], [7.605, 6.324, 21.392], [9.903, 9.682, 18.621], [6.143, 1.225, 19.622], [2.395, 8.073, 23.359], [3.767, 8.07, 21.888], [0.588, 3.108, 17.638], [0.502, 3.549, 15.648], [5.207, 4.57, 23.41], [7.646, 8.072, 23.347], [6.467, 5.348, 18.216], [2.655, 9.725, 19.159], [10.218, 9.084, 14.54], [-0.047, 8.069, 23.407], [4.878, 2.82, 21.598], [8.868, 8.323, 19.746], [6.354, 9.819, 22.98], [9.018, 8.07, 21.877], [9.861, 8.597, 16.682], [8.804, 1.038, 19.631], [3.402, 1.151, 19.767], [4.879, 6.32, 21.596], [3.765, 4.57, 21.889], [2.352, 9.827, 21.403], [3.765, 4.756, 19.73], [5.989, 2.862, 17.853], [7.117, 8.319, 12.818], [7.684, 8.976, 16.039], [1.802, 4.75, 14.692], [6.643, 10.135, 12.68], [4.618, 3.382, 15.384], [5.326, 10.022, 14.03], [9.804, 5.218, 15.989], [10.16, 4.632, 18.452], [8.499, 1.528, 14.249], [0.648, 7.18, 15.026], [6.821, 4.764, 15.043], [8.959, 0.045, 15.123], [3.51, 2.407, 14.473], [3.786, 8.162, 12.854], [6.202, 9.758, 15.497], [5.412, 3.948, 13.046], [-0.106, 6.85, 16.693], [0.982, 6.113, 12.588], [5.438, 8.141, 13.403], [3.553, 6.104, 17.56]]}, "run_times": ["melt and quench of 2 cells with the learned potential PET-MAD, 64 runs (165 atoms): 2,324 to 6,083 s each on 4 vCPUs (AMD EPYC, Intel Xeon).", "r²SCAN relaxation, 128 runs (165 atoms): 109 to 715 s each on 16 vCPUs (AMD EPYC, Intel Xeon).", "HSE06 single point, 4 runs (165 atoms): 461 to 932 s each on 16 vCPUs (AMD EPYC, Intel Xeon)."]}